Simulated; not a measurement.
{"material": "amorphous Ta₂O₅", "defect": "Be in place of Ta", "method": "These results are calculated by density functional theory, in the hybrid HSE06 unless a key names another functional. The film is modelled by 6 periodic cells, with no surface, which were chosen from 8 for a low energy and a wide gap. First the learned potential PET-MAD-S 1.6 quenched them from the melt at about 70 K/ps, with springs to keep hot anions from pairing. r²SCAN then aged each by keeping whichever of over 100 local disturbances lowered it, and r²SCAN+rVV10 relaxed it to zero stress. Plain r²SCAN then relaxed its atoms once more. Each site is a random Ta atom of a cell. The film only relaxes about the defect, and isn't melted or annealed with it, so an impurity that was there during growth may be bonded otherwise. Our plane-wave PAW DFT code relaxed each charge at fixed volume and spin, first in r²SCAN (500 eV) from distorted starts and from the neighbouring charges' structures, and then in HSE06 (450 eV) from the best of those, at Γ. Spin–orbit coupling and zero-point motion are left out. Charged cells have Kumagai and Oba's correction, and vertical levels that of Gake et al., both in our own code, with the film's dielectric constants from perturbation theory in r²SCAN, at Γ in one to three of its cells.", "known_error": "In our tests, mostly on vacancies, H and main-group guests in oxides and nitrides, a site's thermodynamic level in HSE06 moved by 0.05 eV in VASP at the same structures (root mean square), by 0.2 in a cell four times as large, and by 0.2 with 60% more starts, which moved a mean of six sites by 0.1. Most hardly moved, and a few by 1 eV or more. Those starts moved HSE06's vertical levels by 0.4 eV, and formation energies in both HSE06 and r²SCAN by 0.2, apart from two sites in Si₃N₄. Where we compared them, HSE06's gaps of such cells lay from about 1.5 eV under measured ones (SiO₂ and AlN) to about 1 over (Nb₂O₅), so whether a level near an edge is in a real film's gap isn't settled.", "check_against_measurements": "In HSE06, eleven vertical levels in amorphous oxides were 0.9 eV from measured absorption, photoemission and detrapping energies (root mean square), which misses our bar of 0.6, though an absorption also has the attraction that these leave out. The error in a change was 1.2 eV, against 2.1 for predicting none. HSE06's thermodynamic levels in two silicate glasses failed against redox potentials in melts: under 80% of pairs were in order, and changes were worse than predicting none. A melt compensates each charge and these cells don't, and the errors follow the defect's charge, by about 1 eV for each unit.", "definitions": "A level is the Fermi level at which two relaxed charges are equal in energy, whatever barrier lies between them. A vertical level keeps the atoms of its first charge, and has no attraction between electron and hole. Each method's edges are its own highest filled and lowest empty levels of the same cell with nothing added. They can be tail states, and they and the film's own traps can lie on the miscoordinated atoms that a fast quench leaves. U is the level at which a charge gains an electron less that at which it loses one. It is given only at sites where every carrier is on or beside the defect, and the spin on the Be changes in both steps with no bond between anions made or broken, so its mean needn't be the difference of the mean levels. A carrier counts as spread if under about half of it lies in a sphere of 15 atoms' volume. So small a cell can't hold a shallow, hydrogen-like state. A state with no unpaired electron is spin-restricted. Each method has its own state of each charge, which is the lowest that it found, except that one with a spread carrier has to be 0.7 eV lower to count, and one with a carrier trapped elsewhere 0.5 eV. Charges that weren't tried can be lower, as the film itself can trap further carriers. A bond is any contact within 0.45 Å of the covalent radii's sum that no third atom bridges at over 80°. Formation energies have the Fermi level at the method's own valence edge, and exchange atoms with hcp Be and bcc Ta. They leave out what the glass itself gained, where undoing the defect shows a gain. If the Be held all the change, its formal valence would be the charge plus 5. An atom's spin or share is that in its Voronoi cell.", "charges_tried": ["−1", "−2", "−3"], "site": "1 of 6", "place_angstrom": [9.63, 10.88, 5.09], "bonds_of_the_Ta_that_was_there_in_r2scan": "O at 1.84, O at 1.85, O at 1.97, O at 1.99, O at 2.01 Å", "the_host_cells_atoms_by_number_of_bonds_in_r2scan": {"O": {"2": 53, "3": 22}, "Ta": {"5": 9, "6": 20, "7": 1}}, "structure_before_relaxing_made_from_the_r2scan_host": {"lattice_angstrom": [[11.413, -0.349, -0.217], [-0.349, 11.32, 0.13], [-0.217, 0.13, 11.125]], "positions_angstrom": {"O1": [8.39, 8.03, 9.64], "O2": [5.21, 3.06, 1.51], "O3": [7.69, 10.3, 8.72], "O4": [4.25, 1.83, 8.13], "O5": [6.27, 1.08, 4.28], "O6": [5.85, 6.81, 9.1], "O7": [4.13, 5.44, 6.31], "O8": [10.69, 1.02, 4.06], "O9": [8.63, 0.53, 6.04], "O10": [5.92, 9.08, 10.5], "O11": [3.2, 9.25, 10.87], "O12": [-0.06, 3.34, 7.17], "O13": [9.57, 10.36, 0.02], "O14": [6.86, 10.73, 1.04], "O15": [0.57, 10.47, 2.25], "O16": [1.5, 1.7, 1.94], "O17": [8.65, 8.27, 1.44], "O18": [6.28, 3.87, 9.94], "O19": [6.14, 5.51, 0.68], "O20": [3.11, 7.39, 8.04], "O21": [9.28, 5.94, 2.8], "O22": [1.87, -0.03, 10.65], "O23": [9.98, 3.54, 9.46], "O24": [7.25, 4.32, 3.04], "O25": [9.88, 3.52, 2.8], "O26": [8.43, 2.85, 4.96], "O27": [3.79, 1.83, 3.54], "O28": [4.26, 0.06, 5.82], "O29": [0.79, 9.4, 8.11], "O30": [2.76, 4.32, 2.14], "O31": [4.85, 0.27, 10.2], "O32": [7.99, 2.65, 7.74], "O33": [5.07, 8.6, 1.82], "O34": [8.62, 4.3, 0.26], "O35": [10.56, 4.83, 5.13], "O36": [10.38, 7.06, 7.51], "O37": [-0.1, 9.56, 10.89], "O38": [4.64, -0.11, 1.82], "O39": [7.36, 7.9, 7.12], "O40": [9.51, 7.58, 5.26], "O41": [2.03, 5.76, 4.74], "O42": [10.84, 8.05, 3.03], "O43": [1.51, 5.67, 7.2], "O44": [3.31, 2.27, -0.01], "O45": [3.38, 6.04, 10.67], "O46": [-0.06, 10.22, 5.11], "O47": [5.37, 9.81, 4.08], "O48": [7.79, 2.05, 1.37], "O49": [1.08, 4.5, 9.56], "O50": [0.58, 5.94, 2.25], "O51": [5.66, 3.14, 6.14], "O52": [4.26, 6.37, 3.05], "O53": [8.23, 5.36, 8.29], "O54": [10.3, 0.76, 1.53], "O55": [6.51, 0.71, 7.27], "O56": [1.75, 1.97, 8.68], "O57": [1.31, 8.18, 5.63], "O58": [0.87, 3.44, 4.14], "O59": [4.16, 7.89, 5.22], "O60": [0.0, 1.75, 10.65], "O61": [-0.08, 3.71, 1.16], "O62": [7.08, 7.5, 3.71], "O63": [2.76, 10.75, 8.67], "O64": [1.24, 7.51, 9.92], "O65": [10.34, 6.47, 0.13], "O66": [8.16, 1.45, 9.95], "O67": [2.15, 7.98, 2.87], "O68": [8.76, 9.84, 3.85], "O69": [7.89, 5.47, 5.55], "O70": [9.85, 9.88, 6.76], "O71": [5.2, 9.53, 7.87], "O72": [10.32, 0.97, 8.2], "O73": [2.59, 10.44, 4.03], "O74": [3.85, 4.58, 8.75], "O75": [2.52, 3.27, 6.22], "Ta76": [1.1, 9.34, 3.69], "Ta77": [3.37, 2.61, 1.91], "Ta78": [4.61, 0.02, 3.74], "Ta79": [1.64, 9.44, 9.86], "Ta80": [-0.04, 2.52, 2.77], "Ta81": [3.16, 1.22, 9.7], "Ta82": [8.88, 4.51, 4.22], "Ta83": [5.29, 7.96, 3.55], "Ta84": [5.01, 10.03, 0.52], "Ta85": [5.13, 5.49, 10.12], "Ta86": [-0.27, 8.85, 6.7], "Ta87": [9.72, 8.22, -0.1], "Ta88": [4.08, 3.7, 7.03], "Ta89": [6.92, 3.82, 1.33], "Ta90": [2.92, 6.97, 6.23], "Ta91": [0.11, 2.85, 9.08], "Ta92": [0.8, 4.33, 5.88], "Ta93": [10.36, 4.92, 1.32], "Ta94": [4.39, 11.24, 7.65], "Ta95": [8.16, 3.8, 9.28], "Ta96": [2.38, 6.06, 2.94], "Ta97": [8.63, 6.63, 6.84], "Ta98": [8.56, 0.57, 0.56], "Ta99": [8.53, 0.69, 8.09], "Ta100": [6.61, 8.67, 8.83], "Ta101": [0.32, 0.05, 0.55], "Ta102": [9.0, 7.9, 3.32], "Ta103": [2.12, 6.02, 9.21], "Ta104": [7.01, 1.89, 5.72], "Be105": [9.63, 10.88, 5.09]}}, "gap_in_hse06_ev": 4.85, "gap_in_r2scan_ev": 3.75, "levels": [{"charges": "−1/−2", "above_valence_edge_in_hse06_ev": 2.44, "below_conduction_edge_in_hse06_ev": 2.42, "above_valence_edge_in_r2scan_ev": 1.44, "notes_on_hse06": ["Here a carrier lies mainly on the film's atoms beyond the defect's first neighbours at charge −1, in a trap that the film has anyway or that the defect made."]}, {"charges": "−2/−3", "above_valence_edge_in_hse06_ev": 1.44, "below_conduction_edge_in_hse06_ev": 3.42, "above_valence_edge_in_r2scan_ev": 0.74, "notes_on_hse06": ["Here the spin changes on the atoms beside the Be, and hardly on the Be itself."]}, {"charges": "−1/−3", "above_valence_edge_in_hse06_ev": 1.94, "below_conduction_edge_in_hse06_ev": 2.92, "above_valence_edge_in_r2scan_ev": 1.09, "notes_on_hse06": ["Here a carrier lies mainly on the film's atoms beyond the defect's first neighbours at charge −1, in a trap that the film has anyway or that the defect made."]}], "vertical_levels": [{"from_charge": "−2", "to_charge": "−3", "above_valence_edge_in_hse06_ev": 3.31, "below_conduction_edge_in_hse06_ev": 1.55}], "states_in_hse06": [{"charge": "−1", "unpaired_electrons": 0, "carriers": "some trapped elsewhere in the film", "lowest_of_the_charges_tried_at_fermi_levels": "below 1.94 eV", "formation_energy_in_r2scan_ev": 7.56, "correction_included_in_hse06_ev": 0.41, "bonds_of_the_added_Be": "O at 1.53, O at 1.53, O at 1.57 Å", "new_bonds_between_anions": ["O50–O61 at 1.45 Å"], "trapped_pairs": [{"what": "two holes, in a new bond", "mainly_on": [{"atom": "O50", "from_the_added_atom_angstrom": 6.3, "bonds": "O at 1.45, Ta at 2.08, Ta at 2.12 Å"}, {"atom": "O61", "from_the_added_atom_angstrom": 5.6, "bonds": "O at 1.45, Ta at 2.02, Ta at 2.55 Å"}]}], "other_minima": [{"uncorrected_energy_over_this_in_hse06_ev": 0.85, "unpaired_electrons": 0, "carriers": "on or beside the defect"}, {"uncorrected_energy_over_this_in_hse06_ev": 1.11, "unpaired_electrons": 0, "carriers": "on or beside the defect"}], "unpaired_electrons_tried_in_either_method": [0, 2], "starts": {"HSE06": 5, "r²SCAN": 21}, "largest_force_ev_per_angstrom": 0.018, "relaxed_positions_of_atoms_that_moved_over_0.15_angstrom": {"O1": [8.39, 8.24, 9.83], "O2": [5.19, 2.83, 1.84], "O4": [4.26, 1.7, 8.03], "O5": [6.04, 1.14, 4.2], "O8": [10.65, 0.88, 3.95], "O9": [8.58, 0.39, 5.52], "O11": [3.06, 9.37, 10.94], "O13": [9.51, 10.45, 0.15], "O15": [0.7, 10.71, 2.17], "O16": [1.36, 1.81, 1.86], "O17": [8.3, 8.23, 1.46], "O18": [6.31, 3.91, 9.32], "O19": [6.02, 5.04, 0.53], "O20": [3.26, 7.26, 8.07], "O22": [1.75, 0.11, 10.54], "O27": [3.45, 1.58, 3.6], "O28": [3.97, -0.21, 5.74], "O29": [0.69, 9.51, 8.12], "O30": [2.87, 4.2, 2.2], "O32": [8.17, 2.16, 7.44], "O34": [8.52, 4.27, 0.51], "O39": [7.49, 7.84, 7.25], "O40": [9.59, 7.68, 5.16], "O42": [10.61, 8.33, 2.36], "O43": [1.63, 5.56, 7.22], "O46": [0.08, 9.85, 4.92], "O48": [7.79, 1.96, 1.68], "O50": [0.64, 5.46, 1.99], "O53": [8.34, 5.09, 7.94], "O54": [10.27, 1.02, 1.35], "O55": [6.37, 0.5, 6.91], "O56": [1.81, 2.17, 8.71], "O57": [1.38, 7.95, 5.98], "O60": [0.02, 1.95, 10.66], "O61": [0.28, 4.27, 1.25], "O66": [7.94, 1.75, 10.11], "O67": [1.66, 7.63, 2.78], "O68": [8.77, 10.0, 3.7], "O69": [7.95, 5.63, 5.35], "O73": [2.7, 9.94, 3.75], "Ta76": [0.96, 9.33, 3.38], "Ta77": [3.31, 2.44, 1.93], "Ta78": [4.48, -0.07, 3.74], "Ta80": [-0.14, 2.43, 2.96], "Ta85": [5.18, 5.38, 9.94], "Ta87": [9.63, 8.36, 0.19], "Ta89": [6.87, 3.63, 1.57], "Ta93": [10.04, 5.05, 1.26], "Ta94": [4.34, 11.11, 7.51], "Ta95": [8.1, 3.35, 8.84], "Ta96": [2.47, 5.93, 2.94], "Ta99": [9.15, -0.01, 7.34], "Ta101": [0.29, 0.23, 0.52], "Ta102": [8.94, 8.23, 3.37], "Ta104": [7.01, 1.78, 5.61], "Be105": [9.16, 11.26, 4.47]}}, {"charge": "−2", "unpaired_electrons": 1, "carriers": "on or beside the defect", "formation_energy_in_r2scan_ev": 9.0, "correction_included_in_hse06_ev": 0.65, "bonds_of_the_added_Be": "O at 1.52, O at 1.55, O at 1.57 Å", "atoms_with_most_spin": [{"atom": "O8", "spin": 0.81, "from_the_added_atom_angstrom": 1.6, "bonds": "Be at 1.57, Ta at 2.06 Å"}, {"atom": "O54", "spin": 0.15, "from_the_added_atom_angstrom": 3.1, "bonds": "Ta at 2.00, Ta at 2.06, Ta at 2.15 Å"}], "other_minima": [{"uncorrected_energy_over_this_in_hse06_ev": 0.6, "unpaired_electrons": 1}], "unpaired_electrons_tried_in_either_method": [1], "starts": {"HSE06": 3, "r²SCAN": 14}, "largest_force_ev_per_angstrom": 0.028, "relaxed_positions_of_atoms_that_moved_over_0.15_angstrom": {"O3": [7.61, 10.3, 8.86], "O8": [10.45, 0.97, 3.68], "O9": [8.69, 0.44, 5.57], "O14": [6.83, 10.83, 0.89], "O18": [6.29, 3.87, 9.68], "O19": [6.09, 5.33, 0.63], "O32": [7.98, 2.64, 7.45], "O34": [8.62, 4.4, 0.5], "O40": [9.5, 7.73, 5.31], "O48": [7.88, 2.04, 1.55], "O55": [6.7, 0.5, 7.09], "O57": [1.29, 8.07, 5.79], "O58": [0.81, 3.26, 4.18], "O66": [8.08, 1.73, 10.06], "O67": [2.1, 7.98, 3.07], "O68": [8.75, 9.97, 3.73], "O70": [9.7, 9.84, 7.09], "O72": [10.18, 1.01, 8.15], "Ta80": [-0.03, 2.63, 2.61], "Ta89": [6.99, 3.79, 1.46], "Ta95": [8.09, 3.52, 9.01], "Ta99": [8.95, -0.1, 7.43], "Ta102": [8.97, 8.18, 3.44], "Be105": [9.09, 11.27, 4.43]}}, {"charge": "−3", "unpaired_electrons": 0, "lowest_of_the_charges_tried_at_fermi_levels": "above 1.94 eV", "formation_energy_in_r2scan_ev": 9.74, "correction_included_in_hse06_ev": 1.13, "bonds_of_the_added_Be": "O at 1.51, O at 1.55, O at 1.60 Å", "unpaired_electrons_tried_in_either_method": [0], "starts": {"HSE06": 2, "r²SCAN": 9}, "largest_force_ev_per_angstrom": 0.013, "relaxed_positions_of_atoms_that_moved_over_0.15_angstrom": {"O8": [10.57, 0.98, 3.79], "O9": [8.67, 0.41, 5.56], "O14": [6.84, 10.78, 0.88], "O18": [6.28, 3.87, 9.7], "O19": [6.09, 5.35, 0.64], "O23": [9.94, 3.56, 9.32], "O32": [7.93, 2.69, 7.44], "O34": [8.59, 4.36, 0.49], "O46": [0.03, 10.1, 5.21], "O48": [7.81, 2.01, 1.52], "O54": [10.31, 0.85, 1.31], "O55": [6.71, 0.51, 7.1], "O57": [1.32, 8.02, 5.86], "O60": [-0.02, 1.71, 10.5], "O66": [8.07, 1.73, 10.02], "O67": [2.11, 8.0, 3.04], "O68": [8.83, 9.97, 3.76], "O70": [9.72, 9.82, 7.06], "O72": [10.16, 1.02, 8.1], "Ta95": [8.09, 3.53, 9.02], "Ta98": [8.54, 0.66, 0.44], "Ta99": [8.96, -0.13, 7.39], "Ta102": [8.99, 8.18, 3.44], "Be105": [9.2, 11.31, 4.43]}}]}